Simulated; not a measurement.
{"formula": "SrSn(AsO4)2", "space_group": "C2/m", "property": "effective masses", "method": {"name": "r²SCAN without spin–orbit coupling or phonons, as the bare bands' conductivity masses, averaged over each edge's carriers at 300 K", "program": "The DFT code and BoltzTraP2 26.3.1", "known_error": "In our tests against HSE06 with spin–orbit coupling, r²SCAN's mean masses were 8% off for the electrons of 12 semiconductors and 13% off for the holes of nine, which were mostly too light."}, "notes": ["A carrier's mass is the harmonic mean over directions.", "The distance to the next band is the least at one k-point, among the states within 0.1 eV of the edge.", "Coordinates of k are in the reciprocal axes of the conventional cell.", "The remaining notes are on the crystal's structure and ground state.", "The gap in r²SCAN is typically 20 to 30% too narrow, by our tests."], "values": {"electron_mass_mₑ": 0.47, "electron_masses_by_direction_mₑ": {"along b": 0.37, "at 6° from the normal to the bc plane": 0.5, "at 6° from c": 0.57}, "electron_density_of_states_mass_mₑ": 0.46, "effective_density_of_conduction_states_at_300_K_per_cm3": 7.9e+18, "conduction_bottom_at": "Γ", "distance_to_the_next_conduction_band_eV": 2.38, "hole_mass_mₑ": 2.5, "hole_masses_by_direction_mₑ": {"along b": 1.5, "at 16° from [10−1]": 2.0, "at 12° from [101]": 17}, "hole_density_of_states_mass_mₑ": 3.4, "effective_density_of_valence_states_at_300_K_per_cm3": 1.6e+20, "valence_top_at": "zone-boundary point k = (1, 0, 0)", "distance_to_the_next_valence_band_eV": 0.14}, "structure": {"cell": {"a": 8.182, "b": 5.52, "c": 7.607, "beta": 93.35}, "sites": [["Sr", "2a", 0, 0, 0], ["Sn", "2c", 0, 0, 0.5], ["As", "4i", 0.3707, 0, 0.7181], ["O", "4i", 0.2455, 0, 0.5344], ["O", "4i", 0.2979, 0, 0.916], ["O", "8j", 0.0098, 0.2471, 0.296]], "relaxed_in": "r²SCAN", "starting_structure": "a calculated one, made by putting other elements into a structure from the Materials Project or the Crystallography Open Database and relaxing it with the learned potential PET-OMat"}, "ground_state": {"method": "r²SCAN", "program": "dft", "energy_above_hull_meV_per_atom": 15, "magnetic_order": "none"}, "run_times": {"this_property": ["r²SCAN single point with band energies, 5 runs (12 atoms, 63 k-points): from 8 s (bands at 101 k-points) to 17 s (bands at 320 k-points) on 16 vCPUs (AMD EPYC), summing to 64 s.", "BoltzTraP2, band interpolation and Boltzmann transport (12 atoms, 4 bands, 617 irreducible k-points): 7 s on 4 vCPUs (AMD EPYC).", "Together these used 18 vCPU-minutes."]}}